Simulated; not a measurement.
{"formula": "PdS", "space_group": "P4_2/mmc", "property": "Bader charges", "method": {"name": "r²SCAN, with Bader's analysis of the density", "program": "our DFT code", "known_error": "In our tests on over 100 crystals, our DFT code's and VASP's mean charges of an element differed by 0.01 e in the median, and by about 0.3 e at most, in perchlorates, where our DFT code's match a calculation with all the electrons."}, "notes": ["A Bader charge is not an oxidation state: in a salt it's usually smaller, and in an alloy it also counts how the atoms share the space.", "Our own script averages the atoms' charges, and gives any maximum of the density on a bond between two like atoms of a non-metal or metalloid to those atoms.", "Electrons between the atoms, as in an electride, count as an atom's unless the density has a maximum there."], "caution": "The crystal's structure or ground state is in some doubt; see the notes after the results.", "values": {"mean_charges_e": {"Pd": 0.4, "S": -0.4}, "mean_basin_volumes_Å3": {"Pd": 18.7, "S": 19.0}}, "structure": {"cell": {"a": 3.498, "c": 6.164}, "sites": [["Pd", "2c", 0, 0.5, 0], ["S", "2e", 0, 0, 0.25]], "relaxed_in": "r²SCAN", "starting_structure": "a calculated one from the Alexandria database"}, "ground_state": {"method": "r²SCAN", "program": "our DFT code", "energy_above_hull_meV_per_atom": 8, "magnetic_order": "none"}, "notes_on_the_results": {"notes": ["The remaining notes are on the crystal's structure and ground state.", "The crystal lies 8 meV per atom above another structure of this formula, a measured one (COD 9013399) in space group P4_2/m.", "The ground state's bands, in r²SCAN, touch or overlap only slightly, and that functional can close a real gap."]}, "run_times": {"this_property": ["Our DFT code, r²SCAN single point with Bader charges (4 atoms, 2,744 k-points): 20 s on 4 vCPUs (AMD EPYC)."]}}